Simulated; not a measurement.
{"formula": "BaBiBS4", "space_group": "C2/m", "property": "point defect", "of": {"defect": "N on S's site", "site": ["S", "8j", 0.1395, 0.2477, 0.5708]}, "method": {"name": "HSE06 supercell at one k-point, with the atoms held where r²SCAN left them after a search in PBEsol, and corrected for its size", "program": "VASP 6.6.1, with our DFT code for the band gap and the permittivities, and pydefect 0.10.1 for the correction", "known_error": "Only two deep acceptors' levels were checked, which were 0.06 and 0.13 eV deeper than measured."}, "notes": ["Only the nearest neighbours are listed, so longer bonds may be left out.", "In such a compound of Bi, HSE06's gap may be too wide as well as too narrow, and the levels' depths err with it.", "The remaining notes are on the crystal's structure and ground state.", "Without spin–orbit coupling, the gap in r²SCAN of a compound of Pb, Bi or Po can be far wider than the real one, as it is in PbTe and Bi₂Te₃.", "With spin–orbit coupling a gap in r²SCAN is usually too narrow, so it needn't be nearer the real one than the gap without."], "values": {"host_band_gap_eV": 2.79, "stable_charges": [1, -1], "transition_levels": [{"charges": "+1/-1", "above_valence_band_eV": 0.91, "below_conduction_band_eV": 1.87}]}, "structure": {"cell": {"a": 15.173, "b": 6.269, "c": 7.676, "beta": 101.29}, "sites": [["Ba", "4i", 0.1805, 0, 0.1905], ["Bi", "4i", 0.4515, 0, 0.2419], ["B", "4i", 0.1041, 0, 0.656], ["S", "4i", 0.0348, 0, 0.82], ["S", "4i", 0.3397, 0, 0.9546], ["S", "8j", 0.1395, 0.2477, 0.5708]], "relaxed_in": "r²SCAN", "starting_structure": "a measured one from the Crystallography Open Database"}, "ground_state": {"method": "r²SCAN", "program": "our DFT code", "energy_above_hull_meV_per_atom": 0, "magnetic_order": "none"}, "notes_on_the_results": {"notes": ["Charges from +1 to −1 were calculated, in a supercell of 56 atoms whose images lie 9.9 Å apart. There, at one mean-value k-point, away from Γ, VASP relaxed twelve defect structures with PBEsol, and then, with r²SCAN, the best at each charge that the defect held. A relaxation stops, often at its first step in the second functional, once it is predicted to gain under 4 meV more in the first or 8 meV in the second, and that gain is counted. One that runs out of steps may have up to 50 meV left. The size correction (after Kumagai and Oba) uses a static permittivity taken as 8 to over 200 by axis. In our DFT code's perturbation theory with r²SCAN a polar vibration is too near zero in frequency to fix the permittivity, and that vibration is taken as real and very soft. Of three sites it is on the one that is lowest at a charge of −1, by 0.12 and 1.99 eV in PBEsol. Its other charges were started only there, and on another site its levels may differ.", "VASP then ran HSE06 on three of the defect's structures and on the perfect cell, with the atoms held. Those are the states that were stable in r²SCAN or might become so, and the hybrid hasn't tested any other charge. The valence-band top is the perfect cell's highest level, moved by r²SCAN's step from its k-point to the true top, and the gap of 2.8 eV is HSE06's by our DFT code. These values leave out spin–orbit coupling, which narrows the ground state's gap by 0.31 eV.", "As the Fermi level rises through the gap, the defect's charge goes from +1 to −1. (+1/−1) lies 0.91 eV above the valence-band top and 1.87 eV below the conduction-band bottom. It takes more than one electron at once (negative U), and there the charge 0 lies 0.12 eV higher.", "Counting from the valence-band top, the study from r²SCAN's energies, in the same gap, has (+1/−1) at 0.84 eV.", "At a charge of −1, it has 1 B at 1.38 Å and 1 Bi at 2.18 Å, where S had 1 B at 1.81 Å and 1 Bi at 2.69 Å, and lies 0.6 Å off the site. At a charge of +1, it has 1 B at 1.34 Å and 1 Bi at 2.32 Å, where S had 1 B at 1.81 Å and 1 Bi at 2.69 Å, and lies 1.3 Å off the site."]}, "run_times": {"this_property": ["Our DFT code, r²SCAN single point (14 atoms, 30 k-points): 9 s on 4 vCPUs (AMD EPYC).", "Our DFT code, HSE06 single point with band energies (14 atoms, 30 k-points, bands at 5 k-points): 3.0 min on 16 vCPUs (AMD EPYC).", "Our DFT code, r²SCAN single point with band energies (14 atoms, 64 k-points, bands at 4 k-points): 15 s on 4 vCPUs (AMD EPYC).", "Our DFT code, r²SCAN DFPT Γ-point phonons, permittivity and Born charges with their ground state (14 atoms, 48 k-points, further k-points of its own for the field's response): 59 s on 16 vCPUs (AMD EPYC).", "Our DFT code, r²SCAN DFPT Γ-point phonons with their ground state (14 atoms, 192 k-points): 82 s on 16 vCPUs (AMD EPYC).", "pydefect, finite-size charge corrections, 13 runs: 3 to 7 s each on 4 vCPUs (AMD EPYC), summing to 64 s.", "Its runs, timed or not, include those on the perfect crystal, and the semilocal search for the defect's structures."]}}